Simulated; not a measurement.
{"formula": "HfNbZn2", "space_group": "P4/mmm", "property": "electric field gradients and quadrupole couplings", "method": {"name": "r²SCAN", "program": "dft", "known_error": "In our tests on 74 crystals, 83 quadrupole couplings of various elements lay typically 10% from the measured ones, and within 25% four times in five, though small ones can be far off."}, "notes": ["The gradients are for atoms at rest. Vzz is the tensor's principal value of largest size. A coupling is the size of eQVzz/h, for the isotope's tabulated quadrupole moment Q (Stone, IAEA, INDC(NDS)-0833, 2021).", "Spin–orbit coupling is left out, which can move the gradients at and beside Hf. In our tests it moved some heavy elements' by next to nothing, and Bi's in Bi₂Se₃ by over half."], "caution": "Some of these results are doubtful; see the notes after them.", "values": {"sites": {"Hf": {"Vzz_1e21_V_per_m2": 16.1, "asymmetry": 0.0, "isotope": "177Hf", "quadrupole_coupling_size_MHz": 1308, "highest_NQR_line_MHz": 280}, "Nb": {"Vzz_1e21_V_per_m2": 5.35, "asymmetry": 0.0, "Vzz_axis": "along c", "isotope": "93Nb", "quadrupole_coupling_size_MHz": 41.4, "highest_NQR_line_MHz": 6.9}, "Zn": {"Vzz_1e21_V_per_m2": -4.15, "asymmetry": 0.35, "isotope": "67Zn", "quadrupole_coupling_size_MHz": 12.2, "highest_NQR_line_MHz": 3.59}}}, "structure": {"cell": {"a": 4.138, "c": 3.911}, "sites": [["Hf", "1a", 0, 0, 0], ["Nb", "1c", 0.5, 0.5, 0], ["Zn", "2e", 0, 0.5, 0.5]], "relaxed_in": "r²SCAN", "starting_structure": "a calculated one from the Alexandria database"}, "ground_state": {"method": "r²SCAN", "program": "dft", "energy_above_hull_meV_per_atom": 52, "magnetic_order": "none"}, "notes_on_the_results": {"notes": ["By Löwdin's projections, Nb's d orbitals hold 4.88 electrons, and dxy + dx²−y² − (dxz + dyz)/2 − dz² is +0.27, with z along the axis of Vzz. These counts move charge from anions to cations, so they compare only between sites with like neighbours, and to about 0.03 electron. A positive imbalance makes Vzz more positive, but uneven p orbitals, which aren't counted, often outweigh it.", "At Hf and Zn, a coarser mesh of k-points may change the gradient by up to a quarter, or by 0.04 × 10²¹ V/m² where it is small."]}, "run_times": {"this_property": ["r²SCAN single point with electric field gradients (4 atoms, 14,440 k-points): 23 s on 16 vCPUs (AMD EPYC).", "r²SCAN single point with electric field gradients (4 atoms, 5,600 k-points): 26 s on 4 vCPUs (Intel Xeon).", "r²SCAN single point (4 atoms, 3,168 k-points): 20 s on 4 vCPUs (AMD EPYC).", "Together these used 9.2 vCPU-minutes."]}}